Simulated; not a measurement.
{"series": "ZrO2 with 4 X on cation sites and 2 anion vacancies, in a cell of 32 formula units, as a (001) film at -2% strain", "what_changes": "the element X", "about": "These values are gathered from the members' own records, and the series may have further members that aren't given here. A pair of members is compared in the methods that have both. The methods disagree on it if two put it in opposite orders, each by more than any stated margin, and it's otherwise too close to tell if one is within that margin. Signs are counted likewise. A percentage is null where the mean size is within the margin. Agreement between methods doesn't show that they're right.", "quantities": [{"quantity": "the monoclinic (P2₁/c) phase's energy over that of the polar phase in the film's named orientation, in meV per formula unit", "methods_and_checks": ["DFT, from structures that the learned potential PET-MAD proposed. Each semilocal functional has its own relaxations, and any other method is a single point on those of r²SCAN+rVV10. A film is a bulk cell, strained from its own composition's stress-free polar phase. This phase takes its lowest orientation on that plane in r²SCAN+rVV10, while the polar one that it's set against isn't turned. The other methods mostly keep that orientation, which needn't be their lowest. The nearest checks against measurements follow, for r²SCAN+rVV10. The tetragonal phase's energy over the monoclinic's at 0 K, against the heats of that change in hot HfO2 and ZrO2: 28% too high on 2 values (mark 30%); the change is 98% off. This missed our marks. Whether the dopants with which one lab found a high remanent polarisation (Y, La, Sr, Ba, Nd, Sm and Er) favour polar over monoclinic HfO2, at 6.25%, more than those with a low one (Al, Ga, In, Mg, Co and Ni): 42 of 42 pairs go the right way. This met our marks. The order within either group wasn't tested. Which way HfO2's phases move with more Y, Sr, Ba, Mg or Ce, against experiment: 5 of 6 go the right way. This met our marks. The wrong one is Mg's."], "members": [{"member": "Al", "note": "Its own record lists a doubt. The cell that is listed as the polar phase is strongly distorted, and lies 26% of the way to the monoclinic phase.", "r²SCAN": -34.8, "PBEsol": -40.5, "LDA": -28.7, "HSE06": -39.9}, {"member": "Y", "note": "The polar phase isn't kept in LDA. Its own record lists a doubt. Of two searches for the stress-free polar phase, before any neutral vacancy was added, the less distorted cell was kept, which lay 15% of the way to another phase or variant. The other, at 28%, was 20 meV per formula unit lower in r²SCAN+rVV10.", "r²SCAN+rVV10": -18.9, "r²SCAN": -31.2, "PBEsol": -29.6, "HSE06": -40.0}, {"member": "La", "note": "No value, as the polar phase relaxed to a structure nearer to the tetragonal phase."}, {"member": "Gd", "note": "No value, as the polar phase relaxed to a structure nearer to the tetragonal phase."}, {"member": "Ga", "note": "No value, as the polar phase distorted past our own limits for counting it as that phase, or changed its variant."}, {"member": "Sc", "note": "The polar phase isn't kept in LDA. Its own record lists a doubt. The cell that is listed as the polar phase is strongly distorted, and lies 31% of the way to the tetragonal phase.", "r²SCAN": -24.4, "PBEsol": -21.9, "HSE06": -32.4}]}, {"quantity": "the tetragonal (P4₂/nmc) phase's energy over that of the polar phase in the film's named orientation, in meV per formula unit", "methods_and_checks": ["DFT, from structures that the learned potential PET-MAD proposed. Each semilocal functional has its own relaxations, and any other method is a single point on those of r²SCAN+rVV10. A film is a bulk cell, strained from its own composition's stress-free polar phase. This phase takes its lowest orientation on that plane in r²SCAN+rVV10, while the polar one that it's set against isn't turned. The other methods mostly keep that orientation, which needn't be their lowest. The nearest checks against measurements follow, for r²SCAN+rVV10. The tetragonal phase's energy over the monoclinic's at 0 K, against the heats of that change in hot HfO2 and ZrO2: 28% too high on 2 values (mark 30%); the change is 98% off. This missed our marks. Whether the dopants with which one lab found a high remanent polarisation (Y, La, Sr, Ba, Nd, Sm and Er) favour polar over monoclinic HfO2, at 6.25%, more than those with a low one (Al, Ga, In, Mg, Co and Ni): 42 of 42 pairs go the right way. This met our marks. The order within either group wasn't tested. Which way HfO2's phases move with more Y, Sr, Ba, Mg or Ce, against experiment: 5 of 6 go the right way. This met our marks. The wrong one is Mg's."], "members": [{"member": "Al", "note": "Its own record lists a doubt. The cell that is listed as the polar phase is strongly distorted, and lies 26% of the way to the monoclinic phase. The cell that is listed as tetragonal is so only on average. It has distorted with the cell's own period, and only 52% of the Hf and Zr that could have eight bonds keep them. An undistorted tetragonal phase would lie higher.", "r²SCAN": -25.6, "PBEsol": -32.2, "LDA": -45.5}, {"member": "Y", "note": "The polar phase isn't kept in LDA. Its own record lists a doubt. Of two searches for the stress-free polar phase, before any neutral vacancy was added, the less distorted cell was kept, which lay 15% of the way to another phase or variant. The other, at 28%, was 20 meV per formula unit lower in r²SCAN+rVV10.", "r²SCAN+rVV10": -65.3, "r²SCAN": -54.0, "PBEsol": -60.7, "HSE06": -53.0}, {"member": "La", "note": "No value, as the polar phase relaxed to a structure nearer to the tetragonal phase."}, {"member": "Gd", "note": "No value, as the polar phase relaxed to a structure nearer to the tetragonal phase."}, {"member": "Ga", "note": "No value, as the polar phase distorted past our own limits for counting it as that phase, or changed its variant."}, {"member": "Sc", "note": "The polar phase isn't kept in LDA. Its own record lists a doubt. The cell that is listed as the polar phase is strongly distorted, and lies 31% of the way to the tetragonal phase.", "r²SCAN": -20.0, "PBEsol": -25.7, "HSE06": -19.6}]}, {"quantity": "the best-oriented polar phase's energy over that of the polar phase in the film's named orientation, in meV per formula unit", "methods_and_checks": ["DFT, from structures that the learned potential PET-MAD proposed. Each semilocal functional has its own relaxations, and any other method is a single point on those of r²SCAN+rVV10. A film is a bulk cell, strained from its own composition's stress-free polar phase. This phase takes its lowest orientation on that plane in r²SCAN+rVV10, while the polar one that it's set against isn't turned. The other methods mostly keep that orientation, which needn't be their lowest. The nearest checks against measurements follow, for r²SCAN+rVV10. The tetragonal phase's energy over the monoclinic's at 0 K, against the heats of that change in hot HfO2 and ZrO2: 28% too high on 2 values (mark 30%); the change is 98% off. This missed our marks. Whether the dopants with which one lab found a high remanent polarisation (Y, La, Sr, Ba, Nd, Sm and Er) favour polar over monoclinic HfO2, at 6.25%, more than those with a low one (Al, Ga, In, Mg, Co and Ni): 42 of 42 pairs go the right way. This met our marks. The order within either group wasn't tested. Which way HfO2's phases move with more Y, Sr, Ba, Mg or Ce, against experiment: 5 of 6 go the right way. This met our marks. The wrong one is Mg's."], "members": [{"member": "Al", "note": "No value, as the best-oriented polar phase distorted past our own limits for counting it as that phase."}, {"member": "Y", "note": "The polar phase isn't kept in LDA. Its own record lists a doubt. Of two searches for the stress-free polar phase, before any neutral vacancy was added, the less distorted cell was kept, which lay 15% of the way to another phase or variant. The other, at 28%, was 20 meV per formula unit lower in r²SCAN+rVV10.", "r²SCAN+rVV10": -24.7, "r²SCAN": -23.8, "PBEsol": -23.4, "HSE06": -22.5}, {"member": "La", "note": "No value, as the polar phase relaxed to a structure nearer to the tetragonal phase."}, {"member": "Gd", "note": "No value, as the polar phase relaxed to a structure nearer to the tetragonal phase."}, {"member": "Ga", "note": "No value, as the polar phase distorted past our own limits for counting it as that phase, or changed its variant."}, {"member": "Sc", "note": "The polar phase isn't kept in LDA. Its own record lists a doubt. The cell that is listed as the polar phase is strongly distorted, and lies 31% of the way to the tetragonal phase.", "r²SCAN": -23.5, "PBEsol": -22.7, "HSE06": -23.0}]}, {"quantity": "the polar phase's gap, in eV", "methods_and_checks": ["DFT, from structures that the learned potential PET-MAD proposed. Each semilocal functional has its own relaxations, and any other method is a single point on those of r²SCAN+rVV10. A film is a bulk cell, strained from its own composition's stress-free polar phase. The gap counts a defect's level. The nearest checks against measurements follow. The HSE06 gap, against a film of Hf0.5Zr0.5O2: 6% too high on 1 value (mark 10%). This met our marks."], "members": [{"member": "Al", "note": "Its own record lists a doubt. The cell that is listed as the polar phase is strongly distorted, and lies 26% of the way to the monoclinic phase.", "r²SCAN+rVV10": 4.09, "r²SCAN": 4.14, "PBEsol": 3.61, "LDA": 3.67, "HSE06": 5.22}, {"member": "Y", "note": "The polar phase isn't kept in LDA. Its own record lists a doubt. Of two searches for the stress-free polar phase, before any neutral vacancy was added, the less distorted cell was kept, which lay 15% of the way to another phase or variant. The other, at 28%, was 20 meV per formula unit lower in r²SCAN+rVV10.", "r²SCAN+rVV10": 3.94, "r²SCAN": 3.96, "PBEsol": 3.49, "HSE06": 5.02}, {"member": "La", "note": "No value, as the polar phase relaxed to a structure nearer to the tetragonal phase."}, {"member": "Gd", "note": "No value, as the polar phase relaxed to a structure nearer to the tetragonal phase."}, {"member": "Ga", "note": "No value, as the polar phase distorted past our own limits for counting it as that phase, or changed its variant."}, {"member": "Sc", "note": "The polar phase isn't kept in LDA. Its own record lists a doubt. The cell that is listed as the polar phase is strongly distorted, and lies 31% of the way to the tetragonal phase.", "r²SCAN+rVV10": 4.13, "r²SCAN": 4.13, "PBEsol": 3.64, "HSE06": 5.27}], "agreement": {"margin": 0.03, "all methods": {"on_each_member's_sign": {"agree": 3, "disagree": 0}, "on_each_pair's_order": {"agree": 2, "disagree": 0, "too_close_to_tell": 1}}, "r²SCAN against r²SCAN+rVV10": {"on_each_member's_sign": {"agree": 3, "disagree": 0}, "on_each_pair's_order": {"agree": 2, "disagree": 0, "too_close_to_tell": 1}, "mean_difference": 0.0233, "mean_absolute_difference_as_percent_of_the_mean_size": 0.6, "mean_absolute_difference_in_changes_between_members_as_percent_of_their_mean_size": 26.3}, "PBEsol against r²SCAN+rVV10": {"on_each_member's_sign": {"agree": 3, "disagree": 0}, "on_each_pair's_order": {"agree": 2, "disagree": 0, "too_close_to_tell": 1}, "mean_difference": -0.473, "mean_absolute_difference_as_percent_of_the_mean_size": 11.7, "mean_absolute_difference_in_changes_between_members_as_percent_of_their_mean_size": 21.1}, "HSE06 against r²SCAN+rVV10": {"on_each_member's_sign": {"agree": 3, "disagree": 0}, "on_each_pair's_order": {"agree": 3, "disagree": 0}, "mean_difference": 1.12, "mean_absolute_difference_as_percent_of_the_mean_size": 27.5, "mean_absolute_difference_in_changes_between_members_as_percent_of_their_mean_size": 31.6}}}]}